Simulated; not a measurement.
{"formula": "Ba4GaSbO8", "space_group": "Cmmm", "property": "elastic stiffness", "method": {"name": "r²SCAN, from the stresses under strains of about 1% with the atoms relaxed, at 0 K", "program": "dft", "known_error": "In our tests of r²SCAN on semiconductors and insulators without moments, the bulk modulus was typically 6% from the measured one (167 crystals), and the shear modulus 4%, mostly too high (57)."}, "notes": ["The constants are the independent ones, in Voigt's notation, with x along a and y in the plane of a and b.", "The first three moduli are a polycrystal's, as Hill's means of Reuss's and Voigt's bounds, and they give the sound speeds and the Debye temperature. The hydrostatic bulk modulus is a single crystal's, in the limit of zero pressure. The minimum conductivity is Cahill's estimate of what vibrations alone would carry in the same solid fully disordered, at high temperature, and isn't the crystal's.", "An elastically stable crystal can still have unstable vibrations.", "The values leave out spin–orbit coupling.", "The remaining notes are on the crystal's structure and ground state.", "The gap in r²SCAN is typically 20 to 30% too narrow, by our tests."], "structure": {"cell": {"a": 5.8, "b": 13.136, "c": 5.794}, "sites": [["Ba", "4i", 0, 0.3535, 0], ["Ba", "4j", 0, 0.1435, 0.5], ["Ga", "2a", 0, 0, 0], ["Sb", "2c", 0.5, 0, 0.5], ["O", "4i", 0, 0.1468, 0], ["O", "4j", 0, 0.347, 0.5], ["O", "8o", 0.2566, 0, 0.2563]], "relaxed_in": "r²SCAN", "starting_structure": "a calculated one, made by putting other elements into a structure from the Materials Project or the Crystallography Open Database and relaxing it with the learned potential PET-OMat"}, "values": {"bulk_modulus_GPa": 99.5, "shear_modulus_GPa": 48.8, "young_modulus_GPa": 126, "poisson_ratio": 0.29, "elastically_stable": true, "elastic_constants_GPa": {"C11": 179, "C12": 72.8, "C13": 32.9, "C22": 190, "C23": 70.9, "C33": 181, "C44": 40.7, "C55": 45.0, "C66": 40.1}, "density_g_per_cm3": 6.54, "hydrostatic_bulk_modulus_GPa": 98.6, "bulk_modulus_bounds_GPa": [98.6, 100], "shear_modulus_bounds_GPa": [47.5, 50.1], "universal_anisotropy_index": 0.29, "bulk_over_shear_modulus": 2.04, "young_moduli_along_x_y_z_GPa": [151, 142, 154], "linear_compressibilities_along_x_y_z_per_TPa": [3.93, 2.29, 3.92], "longitudinal_sound_speed_km_per_s": 5.02, "transverse_sound_speed_km_per_s": 2.73, "mean_sound_speed_km_per_s": 3.05, "debye_temperature_K": 362, "minimum_lattice_thermal_conductivity_W_per_m_K": 0.93}, "ground_state": {"method": "r²SCAN", "program": "dft", "energy_above_hull_meV_per_atom": 0, "magnetic_order": "none"}, "run_times": {"this_property": ["r²SCAN relaxation in a fixed cell for the elastic constants, 7 runs (14 atoms, 96 k-points): from 8 s (1 step) to 16 s (4 steps) on 16 vCPUs (AMD EPYC), summing to 88 s."]}}